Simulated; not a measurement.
{"material": "amorphous Fe₅₅Co₂₄B₁₆Ta₅", "nominal_atomic_percent": {"B": 16.0, "Co": 24.0, "Fe": 55.0, "Ta": 5.0}, "how_its_cells_were_made": "The learned potential PET-OMat-S 1.0 cooled 4 melts of about 100 atoms (starting temperature 2600 to 2900 K) at 71 to 81 K/ps, with its pressure corrected to DFT's, to 45% of their starting temperature, and then to 300 K in a few ps. VASP, in r²SCAN at one k-point, with collinear spin from a ferromagnetic start, then relaxed each glass's atoms and volume at 0 K. So fast a quench leaves more disorder than a real glass has, and the composition may really crystallise or unmix.", "cell": "Number 2 of 4. One cell's values scatter about the glass's.", "atoms_in_the_cell": {"B": 16, "Co": 25, "Fe": 56, "Ta": 5}, "structure": {"method": "A learned potential's quench, relaxed in r²SCAN by VASP.", "cubic_cell_side_angstrom": 10.366, "positions_angstrom": {"B": [[8.73, 9.6, 8.68], [7.83, 6.15, 8.76], [5.75, 0.42, 8.29], [1.82, 3.29, 3.97], [2.4, 6.39, 4.96], [9.26, 7.45, 1.19], [6.34, 1.62, 1.71], [3.28, 4.04, 1.39], [4.95, 2.22, 2.66], [4.64, 8.65, 5.64], [9.56, 8.14, 2.98], [2.95, 1.07, 0.28], [6.53, 7.34, 9.02], [3.77, 5.33, 7.42], [0.46, 1.4, 9.97], [3.96, 0.93, 3.38]], "Co": [[0.65, 8.7, 1.71], [8.02, 6.9, 2.75], [4.51, 3.57, 6.86], [2.02, 0.7, 8.8], [8.65, 7.82, 9.62], [9.05, 4.49, 2.49], [7.63, 0.27, 7.33], [5.64, 6.12, 7.61], [3.88, 0.12, 5.1], [8.43, 1.1, 4.79], [0.5, 2.59, 5.61], [9.08, 6.42, 4.95], [4.12, 4.46, 9.23], [8.87, 3.77, 4.84], [9.67, 6.24, 8.09], [1.15, 3.95, 1.94], [4.58, 8.43, 1.41], [6.56, 9.86, 1.48], [2.26, 3.58, 7.96], [10.24, 10.11, 3.54], [6.55, 9.67, 5.5], [0.08, 9.82, 9.7], [2.08, 2.83, 10.3], [6.85, 9.37, 9.42], [6.29, 1.14, 10.14]], "Fe": [[8.68, 3.98, 8.82], [3.55, 7.76, 4.14], [4.97, 4.23, 3.04], [0.28, 2.39, 8.26], [8.55, 2.45, 6.8], [8.65, 1.3, 9.35], [9.21, 8.83, 5.33], [2.8, 5.22, 3.22], [2.62, 7.31, 1.78], [2.42, 9.35, 0.34], [5.45, 6.79, 3.02], [2.61, 1.69, 6.6], [2.6, 9.68, 2.84], [2.43, 4.5, 5.81], [2.12, 8.67, 8.27], [10.36, 4.47, 6.84], [5.42, 1.32, 6.43], [4.37, 9.97, 9.65], [10.2, 2.42, 3.26], [3.46, 7.24, 6.65], [10.17, 8.54, 7.6], [7.33, 3.0, 3.03], [4.47, 0.56, 1.46], [1.01, 7.63, 3.89], [0.81, 6.81, 6.2], [7.03, 5.18, 4.11], [5.03, 3.13, 0.7], [4.68, 5.47, 5.25], [0.48, 4.57, 9.53], [6.32, 5.21, 9.77], [1.93, 5.97, 8.16], [8.4, 1.14, 2.08], [10.28, 0.5, 6.63], [0.55, 4.97, 4.29], [6.55, 7.39, 5.16], [5.18, 9.3, 3.53], [8.81, 5.58, 0.32], [7.74, 9.24, 3.44], [7.87, 7.87, 7.27], [2.82, 2.3, 2.33], [4.06, 1.89, 8.82], [6.38, 3.16, 5.32], [2.32, 5.41, 0.34], [6.75, 7.47, 0.79], [1.76, 1.11, 4.22], [0.32, 6.17, 2.1], [5.61, 8.63, 7.52], [0.93, 0.84, 1.52], [8.85, 9.44, 1.12], [6.16, 1.06, 3.84], [3.83, 10.03, 7.34], [3.87, 2.72, 4.62], [9.84, 2.89, 0.64], [6.81, 5.09, 1.7], [7.51, 3.13, 0.51], [4.54, 5.72, 1.12]], "Ta": [[1.75, 9.24, 5.66], [4.07, 7.25, 9.49], [7.62, 5.1, 6.65], [0.76, 7.29, 10.02], [6.43, 2.87, 8.38]]}}, "density": {"method": "The volume that VASP's r²SCAN gave after the learned potential's quench.", "known_error": "Against 31 measured amorphous metals it was 3% high on average, and its root-mean-square error in a change was 9%.", "g_per_cm3": 8.46}}